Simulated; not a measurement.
{"formula": "ZnS", "space_group": "R3m", "property": "relaxed structure and formation energy", "method": {"name": "r²SCAN", "program": "dft", "known_error": "On compounds other than oxides and halides in our tests, it missed measured formation enthalpies by 0.06 eV per atom and volumes by 1.6% on average. Its competing phases and elements may have used any of our builds. Put on one zero, their energies agreed within 0.13 meV per atom in nine of ten, but about one magnetic run in fifty ended in another state."}, "notes": ["A learned potential took the relaxation's first steps, and DFT finished it. No distortion of lower symmetry was looked for, except any that an order of spins or orbitals brings, so the crystal may be unstable against one.", "The hull is built from a list of measured and predicted phases of these elements, in the same method. Most of those were relaxed by a learned potential and then loosely by DFT, which in a few left the potential's cell as it was.", "A label such as Zn1 counts that element's sites, in the structure's order.", "The formation energy is relative to hcp Zn and orthorhombic S₈.", "The gap in r²SCAN is typically 20 to 30% too narrow, by our tests."], "values": {"formation_energy_eV_per_atom": -0.981, "energy_above_hull_meV_per_atom": 0, "cohesive_energy_eV_per_atom": 3.19, "band_gap_eV": 2.71, "gap_is_direct": true, "least_direct_gap_eV": 2.71, "density_g_per_cm3": 4.13, "volume_Å3_per_atom": 19.57, "magnetic_order": "none", "dimensions_of_bonding": 3, "is_polar": true, "nearest_neighbours_Å": {"Zn–S": 2.33}, "neighbours": {"Zn1, Zn2, Zn3, Zn4, Zn5, Zn6, Zn7, Zn8, Zn9, Zn10, Zn11, Zn12, Zn13, Zn14, Zn15, Zn16, Zn17 and Zn18": "4 S at 2.33 to 2.34 Å [ZnS₄ tetrahedron]", "S1, S2, S3, S4, S5, S6, S7, S8, S9, S10, S11, S12, S13, S14, S15, S16, S17 and S18": "4 Zn at 2.33 to 2.34 Å"}, "shortest_distances_of_other_pairs_Å": {"Zn–Zn": 3.81}, "lowest_mixture_of_other_formulas": [{"formula": "ZnS2", "space_group": "Pa-3", "share_of_atoms": 0.75, "formation_energy_eV_per_atom": -0.51, "structure_is_from": "the Materials Project"}, {"formula": "Zn", "share_of_atoms": 0.25}], "energy_above_that_mixture_meV_per_atom": -599}, "measured": ["Measured on ZnS (sphalerite, F-43m): band gap 3.6 eV (at Γ).", "Measured on ZnS (β, F-43m): band gap 3.54 eV (300 K).", "Measured on ZnS (phase not stated): band gap 3.7 eV (298 K).", "Measured on ZnS (sphalerite, F-43m): band gap 3.8 eV (p-type).", "Measured on ZnS (β, F-43m): band gap 3.6 eV (0 K).", "Measured on ZnS (zinc blende, F-43m): cohesive energy 609 kJ/mol.", "Measured on ZnS (phase not stated): cohesive energy 3.18 eV per atom (heats of formation).", "Measured on ZnS (phase not stated): density 4.09 g/cm³ (300 K).", "Measured on ZnS (α (hexagonal), P63mc): density 4.09 g/cm³ (theoretical density).", "Measured on ZnS (wurtzite, P63mc): density 4 g/cm³.", "Measured on ZnS (phase not stated): formation enthalpy -1.051 eV/atom (298 K).", "Measured on ZnS (F-43m): formation enthalpy -206 kJ/mol, or -1.07 eV/atom (298 K, thermochemical tables).", "Measured on ZnS (F-43m): formation enthalpy -205.98 kJ/mol (298 K, more stable of two crystalline forms).", "Measured: volume 19.78 Å³/atom (diffraction)."], "structure": {"cell": {"a": 3.81, "c": 168.079}, "sites": [["Zn", "3a", 0, 0, 0], ["Zn", "3a", 0, 0, 0.0371], ["Zn", "3a", 0, 0, 0.0926], ["Zn", "3a", 0, 0, 0.1482], ["Zn", "3a", 0, 0, 0.1852], ["Zn", "3a", 0, 0, 0.2408], ["Zn", "3a", 0, 0, 0.2963], ["Zn", "3a", 0, 0, 0.3519], ["Zn", "3a", 0, 0, 0.4074], ["Zn", "3a", 0, 0, 0.463], ["Zn", "3a", 0, 0, 0.5371], ["Zn", "3a", 0, 0, 0.5926], ["Zn", "3a", 0, 0, 0.6482], ["Zn", "3a", 0, 0, 0.7223], ["Zn", "3a", 0, 0, 0.7778], ["Zn", "3a", 0, 0, 0.8334], ["Zn", "3a", 0, 0, 0.8889], ["Zn", "3a", 0, 0, 0.9445], ["S", "3a", 0, 0, 0.0139], ["S", "3a", 0, 0, 0.051], ["S", "3a", 0, 0, 0.1065], ["S", "3a", 0, 0, 0.162], ["S", "3a", 0, 0, 0.1991], ["S", "3a", 0, 0, 0.2547], ["S", "3a", 0, 0, 0.3102], ["S", "3a", 0, 0, 0.3658], ["S", "3a", 0, 0, 0.4213], ["S", "3a", 0, 0, 0.4769], ["S", "3a", 0, 0, 0.551], ["S", "3a", 0, 0, 0.6065], ["S", "3a", 0, 0, 0.662], ["S", "3a", 0, 0, 0.7361], ["S", "3a", 0, 0, 0.7917], ["S", "3a", 0, 0, 0.8473], ["S", "3a", 0, 0, 0.9028], ["S", "3a", 0, 0, 0.9584]], "relaxed_in": "r²SCAN", "before_relaxation": {"source": "a calculated one from the Materials Project", "space_group": "R3m", "cell": {"a": 3.874, "c": 168.981}, "sites": [["Zn", "3a", 0, 0, 0], ["Zn", "3a", 0, 0, 0.037], ["Zn", "3a", 0, 0, 0.0926], ["Zn", "3a", 0, 0, 0.1482], ["Zn", "3a", 0, 0, 0.1852], ["Zn", "3a", 0, 0, 0.2407], ["Zn", "3a", 0, 0, 0.2963], ["Zn", "3a", 0, 0, 0.3519], ["Zn", "3a", 0, 0, 0.4074], ["Zn", "3a", 0, 0, 0.463], ["Zn", "3a", 0, 0, 0.537], ["Zn", "3a", 0, 0, 0.5926], ["Zn", "3a", 0, 0, 0.6482], ["Zn", "3a", 0, 0, 0.7222], ["Zn", "3a", 0, 0, 0.7778], ["Zn", "3a", 0, 0, 0.8333], ["Zn", "3a", 0, 0, 0.8889], ["Zn", "3a", 0, 0, 0.9444], ["S", "3a", 0, 0, 0.0139], ["S", "3a", 0, 0, 0.0509], ["S", "3a", 0, 0, 0.1065], ["S", "3a", 0, 0, 0.162], ["S", "3a", 0, 0, 0.1991], ["S", "3a", 0, 0, 0.2546], ["S", "3a", 0, 0, 0.3102], ["S", "3a", 0, 0, 0.3657], ["S", "3a", 0, 0, 0.4213], ["S", "3a", 0, 0, 0.4768], ["S", "3a", 0, 0, 0.5509], ["S", "3a", 0, 0, 0.6065], ["S", "3a", 0, 0, 0.662], ["S", "3a", 0, 0, 0.7361], ["S", "3a", 0, 0, 0.7917], ["S", "3a", 0, 0, 0.8472], ["S", "3a", 0, 0, 0.9028], ["S", "3a", 0, 0, 0.9583]]}}, "notes_on_the_results": {"notes": ["Through its 4 S, each Zn shares corners with 12 Zn (Zn–S–Zn 109 to 110°).", "Another structure of this formula, a measured one (COD 9000107) in space group F-43m, is level with the crystal, and has nearly the same volume.", "No moments survive from a start with parallel spins.", "The band gap is direct, at Γ."]}, "run_times": {"relaxation_and_ground_state": ["The learned potential PET-MAD, first guess at the structure, which DFT may not use (36 atoms): 16 s on 4 vCPUs (AMD EPYC).", "r²SCAN single point, 2 runs (36 atoms): 19 s (100 k-points) and 28 s (49 k-points, spin-polarised) on 16 vCPUs (Intel Xeon).", "r²SCAN relaxation (36 atoms, 49 k-points, 4 steps): 15 s on 16 vCPUs (AMD EPYC).", "r²SCAN single point with band energies, 2 runs (36 atoms, 49 k-points): 14 s (bands at 6 k-points) and 42 s (bands at 24 k-points) on 16 vCPUs.", "Together these used 33 vCPU-minutes."]}}